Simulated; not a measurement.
{"formula": "Zn2Sn2AsP3", "space_group": "C2", "property": "point defect", "of": {"defect": "As on P's site", "site": ["P", "4c", 0.2501, 0.2582, 0.7693]}, "method": {"name": "HSE06 supercell at one k-point, with the atoms held where r²SCAN left them after a search in PBEsol, and corrected for its size", "program": "VASP 6.6.1, with our DFT code for the band gap and the permittivities, and pydefect 0.10.1 for the correction"}, "notes": ["An electron that might trap itself beside it wasn't sought. Only the nearest neighbours are listed, so longer bonds may be left out."], "structure": {"cell": {"a": 12.781, "b": 5.695, "c": 5.71, "beta": 116.55}, "sites": [["Zn", "4c", 0.1293, 0, 0.8695], ["Sn", "4c", 0.1256, 0.512, 0.379], ["As", "2a", 0, 0.229, 0], ["P", "2b", 0, 0.7797, 0.5], ["P", "4c", 0.2501, 0.2582, 0.7693]], "relaxed_in": "r²SCAN", "starting_structure": "a calculated one from the Open Quantum Materials Database"}, "values": {"host_band_gap_eV": 1.39, "stable_charges": [0], "transition_levels": []}, "ground_state": {"method": "r²SCAN", "program": "our DFT code", "energy_above_hull_meV_per_atom": 3, "magnetic_order": "none"}, "notes_on_the_results": {"notes": ["Charges from +2 to −2 were calculated, in a supercell of 48 atoms whose images lie 10.7 Å apart. There, at one mean-value k-point, away from Γ, VASP relaxed 17 defect structures with PBEsol, and then, with r²SCAN, the best at each charge that the defect held. A relaxation stops, often at its first step in the second functional, once it is predicted to gain under 4 meV more in the first or 8 meV in the second, and that gain is counted. One that runs out of steps may have up to 50 meV left. The size correction (after Kumagai and Oba) uses a static permittivity of 13.2 to 13.7 by axis. Of two sites it is on the one that is lowest at a charge of 0, by 0.02 eV in PBEsol. Its other charges were started only there, and on another site its levels may differ.", "VASP then ran HSE06 on one of the defect's structures and on the perfect cell, with the atoms held. Those are the states that were stable in r²SCAN or might become so, and the hybrid hasn't tested any other charge. The valence-band top is the perfect cell's highest level, moved by r²SCAN's step from its k-point to the true top, and the gap of 1.4 eV is HSE06's by our DFT code. These values leave out spin–orbit coupling, which narrows the ground state's gap by 0.04 eV.", "The defect is neutral at every Fermi level, with no level found in the gap. No positive state was found to be stable in the gap. No negative state was found to be stable in the gap.", "Counting from the valence-band top, the study from r²SCAN's energies, in the same gap, has no level in the gap.", "At a charge of 0, it has 2 Zn at 2.46 Å and 2 Sn at 2.60 Å, where P had 2 Zn at 2.38 Å and 2 Sn at 2.53 Å.", "The remaining notes are on the crystal's structure and ground state.", "At its size, the gap in r²SCAN is typically 20 to 40% too narrow, by our tests, and can be under half the real one."], "on_the_method": {"known_error": "This sort of defect wasn't checked systematically, but donors' levels deeper than 0.1 eV were 0.3 eV from measured ones on average, and anion vacancies' 0.5 eV."}}, "run_times": {"this_property": ["Our DFT code, r²SCAN single point (8 atoms, 48 k-points): 13 s on 4 vCPUs (Intel Xeon Platinum 8488C).", "Our DFT code, HSE06 single point with band energies (8 atoms, 75 k-points, bands at 3 k-points): 86 s on 16 vCPUs (Intel Xeon).", "Our DFT code, r²SCAN single point with band energies (8 atoms, 5×5×5 k-mesh, bands at 4 k-points): 14 s on 4 vCPUs (Intel Xeon).", "Our DFT code, r²SCAN DFPT Γ-point phonons, permittivity and Born charges with their ground state (8 atoms, 128 k-points, 9×9×9 k-mesh for the density and further k-points of its own for the field's response): 2.2 min on 16 vCPUs (AMD EPYC).", "pydefect, finite-size charge corrections, 14 runs: 2 s each on 4 vCPUs (AMD EPYC), summing to 28 s.", "Its runs, timed or not, include those on the perfect crystal, and the semilocal search for the defect's structures."]}}